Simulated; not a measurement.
{"formula": "In", "space_group": "I4/mmm", "property": "formation and cohesive energy", "units": {"cohesive energy": "eV per atom"}, "notes": ["The measured volume is a single paper's, mostly at room temperature, and other papers' can differ from it by 1 or 2%.", "These energies are for 0 K, without zero-point motion, and without spin–orbit coupling unless their method names it.", "The starting structure is a measured one from the Crystallography Open Database, with 1 atom in the primitive cell.", "A method without structure_from relaxed the crystal itself. Its time sums all of its runs on this crystal, with any search of magnetic orders. A method with structure_from starts from that ground state, whose runs its time leaves out, and so does one with relaxed_again_from, which then relaxes the crystal by its own method. Runs on elements and free atoms, which many crystals share, are mostly left out too. Machines differ, so like runs' times can differ severalfold. K-points are counted before symmetry."], "calculated": {"meta-GGAs": [{"method": "r²SCAN", "program": "our DFT code", "values": {"cohesive energy": 2.4}, "volume_above_measured_percent": 0.6, "vCPU_hours": 0.11, "longest_run": "Our DFT code, r²SCAN relaxation (1 atom, 3,456 k-points, 30 steps): 54 s on 4 vCPUs (AMD EPYC)"}, {"method": "r²SCAN", "program": "VASP 6.6.1", "values": {"cohesive energy": 2.4}, "volume_above_measured_percent": 0.8}, {"method": "r²SCAN+rVV10", "program": "our DFT code", "values": {"cohesive energy": 2.65}, "volume_above_measured_percent": -1.9, "vCPU_hours": 0.28, "longest_run": "Our DFT code, r²SCAN+rVV10 relaxation (1 atom, 3,456 k-points, 14 steps): 95 s on 4 vCPUs (Intel Xeon)", "notes_on_the_results": {"notes": ["Its relaxed structure has space group Fm-3m."]}}]}, "without_a_value": [{"methods": ["OFR2 in VASP"], "why": "Our set-up doesn't run it."}]}